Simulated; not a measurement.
{"formula": "MgFeSn2", "space_group": "Cmcm", "property": "relaxed structure and formation energy", "method": {"name": "r²SCAN", "program": "dft", "known_error": "On magnetic metals in our tests, it missed measured formation enthalpies by 0.08 eV per atom and volumes by 2% on average. Its competing phases and elements may have used any of our builds. Put on one zero, their energies agreed within 0.13 meV per atom in nine of ten, but about one magnetic run in fifty ended in another state."}, "notes": ["A learned potential took the relaxation's first steps, and DFT finished it. No distortion of lower symmetry was looked for, except any that an order of spins or orbitals brings, so the crystal may be unstable against one.", "The values with spin–orbit coupling rest on a further run, with no atom moved and the spins started along c. All the others leave it out.", "The hull is built from a list of measured and predicted phases of these elements, in the same method. Most of those were relaxed by a learned potential and then loosely by DFT, which in a few left the potential's cell as it was.", "In our tests the cohesive energies of 22 transition metals missed by 0.4 eV per atom on average, and a compound carries its elements' errors in proportion.", "The states at the Fermi level are averaged over about 0.1 eV.", "Our list of phases has no other structure of this formula, so none was compared.", "r²SCAN puts the magnetic metals Cr, Fe and Co too low in energy beside many of their compounds, so one that has been made can seem unstable, most of all where that element is among its competing phases. In our tests, the formation energies of CoSb, Co₂P, Zr₂Co, HfCo₂, FeGe, FeSi and Cr₃Si lay about 0.1 to 0.2 eV per atom above measured ones, but those of Pt's alloys with Cr or Fe (CrPt₃, FePt, FePt₃ and Fe₃Pt) lay about as far below. r²SCAN puts grey tin, the reference for Sn, about 0.1 eV per atom too far below white tin, the metal (against the real difference in Mehl et al., arXiv:2010.07168). So a metal's formation energy can be about 0.1 eV too high for each Sn atom, as our fit to measured intermetallics also finds, with a wide scatter. That changes its energy above the hull only where elemental Sn is a competing phase.", "r²SCAN can give a metal moments that are too large, or that the real one lacks, and can choose the wrong order."], "structure": {"cell": {"a": 3.813, "b": 10.304, "c": 8.178}, "sites": [["Mg", "4c", 0, 0.0615, 0.25], ["Fe", "4c", 0, 0.7782, 0.25], ["Sn", "8f", 0, 0.3589, 0.0433]], "relaxed_in": "r²SCAN", "before_relaxation": {"source": "a calculated one from the Alexandria database", "space_group": "Cmcm", "cell": {"a": 3.686, "b": 10.403, "c": 8.267}, "sites": [["Mg", "4c", 0, 0.0597, 0.25], ["Fe", "4c", 0, 0.7734, 0.25], ["Sn", "8f", 0, 0.3587, 0.0441]]}}, "values": {"formation_energy_eV_per_atom": 0.108, "energy_above_hull_meV_per_atom": 205, "cohesive_energy_eV_per_atom": 3.12, "band_gap_eV": 0.0, "states_at_fermi_level_per_eV_per_atom": 0.48, "unenhanced_sommerfeld_coefficient_mJ_per_K2_per_mol_of_atoms": 1.14, "density_g_per_cm3": 6.56, "volume_Å3_per_atom": 20.08, "magnetic_order": "antiferromagnetic", "kind_of_order_is_decided_in_this_method": true, "net_moment_μB_per_formula_unit": 0.0, "formation_energy_with_spin_orbit_eV_per_atom": 0.109, "band_gap_with_spin_orbit_eV": 0.0, "states_at_fermi_level_with_spin_orbit_per_eV_per_atom": 0.48, "dimensions_of_bonding": 3, "is_polar": false, "nearest_neighbours_Å": {"Fe–Sn": 2.68, "Mg–Fe": 2.92}, "neighbours": {"Mg": "3 Fe (1 at 2.92 and 2 at 2.94 Å) and 8 Sn (4 at 3.17 and 4 at 3.29 Å) [2 more Sn at 3.50 Å]", "Fe": "6 Sn (4 at 2.68 and 2 at 2.78 Å) and 3 Mg (1 at 2.92 and 2 at 2.94 Å)", "Sn": "3 Fe (2 at 2.68 and 1 at 2.78 Å), 3 Sn (1 at 2.99 and 2 at 3.03 Å) and 4 Mg (2 at 3.17 and 2 at 3.29 Å) [1 more Mg at 3.50 Å]"}, "shortest_distances_of_other_pairs_Å": {"Mg–Mg": 3.81, "Fe–Fe": 3.81}, "lowest_mixture_of_other_formulas": [{"formula": "Mg2Sn", "space_group": "Fm-3m", "share_of_atoms": 0.375, "formation_energy_eV_per_atom": -0.26, "structure_is_from": "the Materials Project"}, {"formula": "Sn", "share_of_atoms": 0.375}, {"formula": "Fe", "share_of_atoms": 0.25}], "energy_above_that_mixture_meV_per_atom": 205}, "notes_on_the_results": {"notes": ["The formation energy is relative to hcp Mg, ferromagnetic bcc Fe and grey Sn."]}, "run_times": {"relaxation_and_ground_state": ["The learned potential PET-OMat, first guess at the structure, which DFT may not use (8 atoms): 13 s on 4 vCPUs (AMD EPYC).", "r²SCAN single point, 9 runs (8 atoms): from 7 s (320 k-points, light settings) to 20 s (288 k-points, spin-polarised, light settings) on 4 vCPUs (AMD EPYC), summing to 2.1 min.", "r²SCAN single point, 14 runs (spin-polarised): from 11 s (16 atoms, 160 k-points, light settings) to 25 s (32 atoms, 72 k-points, light settings) on 16 vCPUs, summing to 3.8 min.", "r²SCAN relaxation, 5 runs (8 atoms, spin-polarised): from 12 s (240 k-points, 5 steps) to 37 s (288 k-points, 7 steps) on 16 vCPUs, summing to 1.9 min.", "r²SCAN single point with band energies (8 atoms, 600 k-points, bands at 238 k-points, spin-polarised): 33 s on 16 vCPUs (AMD EPYC).", "r²SCAN single point with density of states (8 atoms, 108 k-points, 864-point k-mesh for the density of states, spin-polarised): 14 s on 16 vCPUs (AMD EPYC).", "r²SCAN+SOC single point with density of states (8 atoms, 108 k-points, 864-point k-mesh for the density of states): 48 s on 16 vCPUs (AMD EPYC).", "Together these used 2.1 vCPU-hours."]}}